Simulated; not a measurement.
{"formula": "ZrPd8Zn2", "space_group": "C2/m", "property": "relaxed structure and formation energy", "method": {"name": "r²SCAN", "program": "dft", "known_error": "On alloys and other crystals with few anions or none in our tests, it missed measured formation enthalpies by 0.05 eV per atom and volumes by 1.5% on average. Its competing phases and elements may have used any of our builds. Put on one zero, their energies agreed within 0.13 meV per atom in nine of ten, but about one magnetic run in fifty ended in another state."}, "notes": ["A learned potential took the relaxation's first steps, and DFT finished it. No distortion of lower symmetry was looked for, except any that an order of spins or orbitals brings, so the crystal may be unstable against one.", "The hull is built from a list of measured and predicted phases of these elements, in the same method. Most of those were relaxed by a learned potential and then loosely by DFT, which in a few left the potential's cell as it was.", "In our tests the cohesive energies of 22 transition metals missed by 0.4 eV per atom on average, and a compound carries its elements' errors in proportion.", "The states at the Fermi level are averaged over about 0.1 eV.", "A label such as Pd1 counts that element's sites, in the structure's order.", "The formation energy is relative to ω-Zr (lower in r²SCAN than its usual form), fcc Pd (ferromagnetic in r²SCAN, unlike the real metal; the moments lower that metal by about 10 meV per Pd atom) and hcp Zn.", "Our list of phases has no other structure of this formula, so none was compared."], "values": {"formation_energy_eV_per_atom": -0.528, "energy_above_hull_meV_per_atom": 58, "cohesive_energy_eV_per_atom": 4.29, "band_gap_eV": 0.0, "states_at_fermi_level_per_eV_per_atom": 0.51, "unenhanced_sommerfeld_coefficient_mJ_per_K2_per_mol_of_atoms": 1.21, "density_g_per_cm3": 10.72, "volume_Å3_per_atom": 15.11, "magnetic_order": "none", "dimensions_of_bonding": 3, "is_polar": false, "nearest_neighbours_Å": {"Pd–Zn": 2.58, "Zr–Pd": 2.71}, "neighbours": {"Zr": "12 Pd at 2.71 to 2.85 Å [cuboctahedron]", "Pd1": "3 Zn (2 at 2.66 and 1 at 2.76 Å), 8 Pd at 2.74 to 2.95 Å and 1 Zr at 2.80 Å [cuboctahedron]", "Pd2": "3 Zn (1 at 2.58 and 2 at 2.82 Å), 1 Zr at 2.71 Å and 8 Pd at 2.73 to 2.80 Å [cuboctahedron]", "Pd3": "3 Zn (1 at 2.66 and 2 at 2.70 Å), 7 Pd at 2.77 to 2.85 Å and 2 Zr at 2.85 Å [cuboctahedron]", "Pd4": "1 Zn at 2.68 Å, 9 Pd at 2.72 to 2.86 Å and 2 Zr at 2.82 Å [cuboctahedron]", "Zn": "10 Pd at 2.58 to 2.82 Å and 2 Zn at 2.99 Å [cuboctahedron]"}, "shortest_distances_of_other_pairs_Å": {"Zr–Zn": 3.8}, "lowest_mixture_of_other_formulas": [{"formula": "Pd2Zn", "space_group": "Pnma", "share_of_atoms": 0.491, "formation_energy_eV_per_atom": -0.48, "structure_is_from": "the Materials Project"}, {"formula": "Zr3Pd12Zn", "space_group": "P4/mmm", "share_of_atoms": 0.291, "formation_energy_eV_per_atom": -0.741, "structure_is_from": "Alexandria"}, {"formula": "ZrPd5", "space_group": "Cmmm", "share_of_atoms": 0.218, "formation_energy_eV_per_atom": -0.617, "structure_is_by_analogy": true}], "energy_above_that_mixture_meV_per_atom": 58}, "structure": {"cell": {"a": 13.889, "b": 4.033, "c": 6.242, "beta": 108.04}, "sites": [["Zr", "2a", 0, 0, 0], ["Pd", "4i", 0.1002, 0, 0.4645], ["Pd", "4i", 0.1817, 0, 0.9251], ["Pd", "4i", 0.3558, 0, 0.7988], ["Pd", "4i", 0.4563, 0, 0.2728], ["Zn", "4i", 0.2777, 0, 0.352]], "relaxed_in": "r²SCAN", "before_relaxation": {"source": "a calculated one from the Alexandria database", "space_group": "C2/m", "cell": {"a": 14.067, "b": 4.07, "c": 6.29, "beta": 107.89}, "sites": [["Zr", "2a", 0, 0, 0], ["Pd", "4i", 0.0991, 0, 0.4641], ["Pd", "4i", 0.1819, 0, 0.9243], ["Pd", "4i", 0.3565, 0, 0.7999], ["Pd", "4i", 0.4562, 0, 0.2726], ["Zn", "4i", 0.2777, 0, 0.3518]]}}, "notes_on_the_results": {"notes": ["No lower state came from starting with parallel spins."]}, "run_times": {"relaxation_and_ground_state": ["The learned potential PET-MAD, first guess at the structure, which DFT may not use (11 atoms): 11 s on 4 vCPUs (AMD EPYC).", "r²SCAN single point, 2 runs (11 atoms): 21 s (72 k-points, spin-polarised) and 25 s (200 k-points, light settings) on 4 vCPUs (Intel Xeon).", "r²SCAN single point, 3 runs (11 atoms): from 5 s (200 k-points, spin-polarised, light settings) to 16 s (576 k-points) on 16 vCPUs, summing to 33 s.", "r²SCAN relaxation (11 atoms, 243 k-points, 6 steps): 17 s on 16 vCPUs (Intel Xeon).", "r²SCAN single point with band energies (11 atoms, 315 k-points, bands at 348 k-points): 12 s on 16 vCPUs (AMD EPYC).", "Together these used 20 vCPU-minutes."]}}